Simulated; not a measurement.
{"formula": "CsInF4·2H2O", "space_group": "C2/c", "property": "band gap", "method": {"name": "HSE06, without phonons or spin–orbit coupling, but for the values that name the coupling", "program": "dft"}, "notes": ["Coordinates of k are in the reciprocal axes of the conventional cell."], "values": {"band_gap_eV": 7.22, "gap_type": "indirect", "valence_top_at": "zone-boundary point k = (1, 0, 0)", "conduction_bottom_at": "Γ", "least_direct_gap_eV": 7.26, "least_direct_gap_at": "Γ", "band_gap_with_spin_orbit_eV": 7.22}, "structure": {"cell": {"a": 12.264, "b": 6.842, "c": 9.277, "beta": 124.09}, "sites": [["Cs", "4e", 0, 0.2223, 0.25], ["In", "4c", 0.25, 0.25, 0], ["O", "8f", 0.1303, 0.3585, 0.7343], ["H", "8f", 0.0512, 0.2796, 0.6506], ["H", "8f", 0.1743, 0.4021, 0.6762], ["F", "8f", 0.0781, 0.1653, 0.9751], ["F", "8f", 0.2344, 0.4726, 0.5785]], "relaxed_in": "r²SCAN", "starting_structure": "a calculated one from the Open Quantum Materials Database"}, "ground_state": {"method": "r²SCAN", "program": "dft", "energy_above_hull_meV_per_atom": 0, "band_gap_eV": 5.9, "magnetic_order": "none"}, "notes_on_the_results": {"notes": ["Spin–orbit coupling doesn't change the gap in r²SCAN on this structure, and so is taken not to change HSE06's."], "on_the_method": {"known_error": "In our tests on 19 crystals other than halides to which it gave over 6 eV, HSE06 missed the measured gap, mostly an edge of absorption, by 0.65 eV on average, and was usually too narrow."}}, "run_times": {"this_property": ["HSE06 single point with band energies (24 atoms, 18 k-points, bands at 4 k-points): 18 s on 16 vCPUs (Intel Xeon).", "r²SCAN+SOC single point with band energies (24 atoms, 36 k-points, with a search for the band edges over many further k-points): 17 s on 16 vCPUs (Intel Xeon).", "Together these used 9.3 vCPU-minutes.", "Of these, the runs added for a study of the band edges with spin–orbit coupling (methods run: r²SCAN+SOC) used 4.5 vCPU-minutes.", "A calculation may also rest on runs that weren't added for it."]}}